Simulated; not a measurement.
{"formula": "Fe4CoRhSi2", "space_group": "P-4m2", "property": "magnetocrystalline anisotropy and orbital moments", "method": {"name": "r²SCAN with spin–orbit coupling, in the projected form, by second variation, summed by tetrahedra, without the spins' canting", "program": "dft", "known_error": "On 20 ferromagnetic metals in our tests, given their measured structures and orders, it had the measured easy direction for 16 and the anisotropy constant within a factor of two for 10, but another order can reverse its sign. r²SCAN has no unique form for spins that can tilt. On 60 random magnets with small cells, in the DFT code but with smearing, older PAW data and coarser k-meshes, the spin–orbit part in its multicollinear form, which we trust less, differed from the projected form's by a median of 21%, and had the other sign for 6."}, "notes": ["The anisotropy is for 0 K, and includes the dipolar energy. We haven't tested the orbital moments against measurements.", "An element's sites are numbered as they come in the structure.", "The remaining notes are on the crystal's structure and ground state.", "r²SCAN puts the magnetic metals Cr, Fe and Co too low in energy beside many of their compounds, so one that has been made can seem unstable, most of all where that element is among its competing phases.", "r²SCAN can give a metal moments that are too large, or that the real one lacks, and can choose the wrong order."], "values": {"anisotropy_constant_MJ_per_m3": -0.14, "anisotropy_energy_meV_per_magnetic_atom": -0.016, "easy_plane_at_right_angles_to": "c", "direction_is_clear_of_the_k_point_error": true, "field_that_turns_it_out_of_the_plane_T": 0.27, "spin_magnetisation_T": 1.32, "orbital_moments_μB": {"spins along c": {"Fe1": 0.021, "Fe2": 0.025, "Fe3": 0.045, "Co": 0.038, "Rh": 0.004}, "spins along a": {"Fe1": 0.018, "Fe2": 0.029, "Fe3": 0.045, "Co": 0.037, "Rh": 0.009}}}, "structure": {"cell": {"a": 3.996, "c": 5.708}, "sites": [["Fe", "1a", 0, 0, 0], ["Fe", "1c", 0.5, 0.5, 0.5], ["Fe", "2g", 0, 0.5, 0.2356], ["Co", "1b", 0.5, 0.5, 0], ["Rh", "1d", 0, 0, 0.5], ["Si", "2g", 0, 0.5, 0.7565]], "relaxed_in": "r²SCAN", "starting_structure": "a calculated one from the Open Quantum Materials Database"}, "ground_state": {"method": "r²SCAN", "program": "dft", "energy_above_hull_meV_per_atom": 38, "magnetic_order": "ferromagnetic"}, "notes_on_the_results": {"notes": ["Spin–orbit coupling is added to the collinear state by second variation. In r²SCAN the spin moments within atomic spheres are Fe1 1.73, Fe2 1.81, Fe3 2.91, Co 1.31, Rh 0.29, Si −0.06 μB. The magnetic atoms are taken to be those of Fe1, Fe2, Fe3 and Co.", "The spins lie in the plane at right angles to c. Along c they cost 0.0164 meV per magnetic atom more, so K = −0.144 MJ/m³, to within about 0.055 from the k-points and how they are summed.", "In meV per magnetic atom, the energy along a less that along c is made of −0.0107 from spin–orbit coupling in second variation with smearing, −0.0044 from removing the smearing and −0.0013 from the dipolar fields between the atoms (without a sample's shape). Half the change in each element's spin–orbit energy is Fe −0.0022, Co −0.0030, Rh −0.0055, Si +0.0001. That splits what two elements cause together equally between them, and would add up to the first part if second order were exact.", "Orbital moments are means over a site's atoms, projected on orthogonalised (Löwdin) atomic orbitals, in second variation, and positive where parallel to the atom's spin.", "As a magnet it has no easy axis, and so no magnetic hardness.", "The dipolar part is summed over the spin density of the run without spin–orbit coupling. It leaves out each atom's field on itself, taking an atom to be all the points that lie nearest to it.", "In its projected form, r²SCAN sees the spin density only along the direction that is being tested, so a tilt of the spins away from that direction has no exchange field. Symmetry lets the spins cant when they lie along some of these directions. The projected form leaves out the energy of that canting, which can exceed the whole anisotropy, and reverse its sign.", "The finest k-mesh has 13,500 points. The directions' energies are summed on it by tetrahedra, which have no smearing but converge more slowly with the k-mesh. The density, the spin and orbital moments and the elements' shares have a Gaussian smearing of 0.1 eV. The PAW data and the cutoff, of 561 eV, are the defaults of the DFT code."]}, "run_times": {"this_property": ["r²SCAN single point (8 atoms, 500 k-points, spin-polarised): 32 s on 4 vCPUs (Intel Xeon).", "NumPy and SciPy, dipolar sum over the spin density: 4 s on 4 vCPUs (Intel Xeon).", "r²SCAN single point with force-theorem magnetic anisotropy, continued from the converged state, 2 runs (8 atoms, 500 k-points, spin-polarised): 4.8 min (4,000-point k-mesh for the non-self-consistent bands) and 8.9 min (13,500-point k-mesh for the non-self-consistent bands) on 4 vCPUs (Intel Xeon).", "Together these used 57 vCPU-minutes."]}}